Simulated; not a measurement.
{"formula": "CaY2ZrAs4", "space_group": "P2/m", "property": "electric field gradients and quadrupole couplings", "method": {"name": "r²SCAN", "program": "dft", "known_error": "In our tests on 74 crystals, 83 quadrupole couplings of various elements lay typically 10% from the measured ones, and within 25% four times in five, though small ones can be far off."}, "notes": ["The gradients are for atoms at rest. Vzz is the tensor's principal value of largest size. A coupling is the size of eQVzz/h, for the isotope's tabulated quadrupole moment Q (Stone, IAEA, INDC(NDS)-0833, 2021). A site's number counts its element's sites in the structure's order."], "values": {"sites": {"Ca": {"Vzz_1e21_V_per_m2": 0.29, "asymmetry": 0.47, "isotope": "43Ca", "quadrupole_coupling_size_MHz": 0.284, "highest_NQR_line_MHz": 0.06}, "Y1": {"Vzz_1e21_V_per_m2": -1.37, "asymmetry": 0.38}, "Y2": {"Vzz_1e21_V_per_m2": 1.28, "asymmetry": 0.4}, "Zr": {"Vzz_1e21_V_per_m2": -3.18, "asymmetry": 0.29, "isotope": "91Zr", "quadrupole_coupling_size_MHz": 13.5, "highest_NQR_line_MHz": 4.0}, "As1": {"Vzz_1e21_V_per_m2": -5.26, "asymmetry": 0.07, "Vzz_axis": "along its bonds to Ca and Y", "isotope": "75As", "quadrupole_coupling_size_MHz": 39.6, "highest_NQR_line_MHz": 19.8}, "As2": {"Vzz_1e21_V_per_m2": 3.38, "asymmetry": 0.1, "Vzz_axis": "along its bonds to Y and Zr", "isotope": "75As", "quadrupole_coupling_size_MHz": 25.4, "highest_NQR_line_MHz": 12.7}}}, "structure": {"cell": {"a": 6.997, "b": 4.057, "c": 7.073, "beta": 109.06}, "sites": [["Ca", "1a", 0, 0, 0], ["Y", "1e", 0.5, 0.5, 0], ["Y", "1g", 0.5, 0, 0.5], ["Zr", "1f", 0, 0.5, 0.5], ["As", "2m", 0.2395, 0, 0.7374], ["As", "2n", 0.2464, 0.5, 0.2612]], "relaxed_in": "r²SCAN", "starting_structure": "a calculated one from the Alexandria database"}, "ground_state": {"method": "r²SCAN", "program": "dft", "energy_above_hull_meV_per_atom": 47, "magnetic_order": "none"}, "notes_on_the_results": {"notes": ["By Löwdin's projections, As1's p orbital along the axis of Vzz holds 1.38 electrons, and the two across it 1.33 each on average; As2's p orbital along the axis of Vzz holds 1.34 electrons, and the two across it 1.37 each on average. These counts move charge from anions to cations, so they compare only between sites with like neighbours, and to about 0.03 electron. In our tests an imbalance of under 0.2 electron followed the gradient poorly.", "At Ca, Y1, Y2 and Zr, a coarser mesh of k-points may change the gradient by up to a quarter, or by 0.04 × 10²¹ V/m² where it is small."]}, "run_times": {"this_property": ["r²SCAN single point with electric field gradients, 2 runs (8 atoms): 16 s (960 k-points) and 30 s (2,000 k-points) on 16 vCPUs (AMD EPYC).", "r²SCAN single point (8 atoms, 432 k-points): 14 s on 16 vCPUs (AMD EPYC).", "Together these used 16 vCPU-minutes."]}}